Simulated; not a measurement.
{"formula": "MgHfCoRh", "space_group": "F-43m", "property": "plasma frequency and Fermi velocity", "method": {"name": "r²SCAN", "program": "The DFT code and BoltzTraP2 26.3.1", "known_error": "In our tests on 28 metals, its plasma frequencies missed the measured ones by 13% in the median and were mostly too high, most of all in the magnets Fe and FeSn, at 1.7 and 2.6 times the measured."}, "notes": ["BoltzTraP2 interpolated the bands from 396 irreducible k-points. The sums over the Fermi surface are at 300 K, without spin–orbit coupling, averaged over magnetic domains. The plasma frequency is Drude's, unscreened. All electrons are taken to have one mean free path λ, which isn't calculated. Correlations that make electrons heavier are left out.", "These are the figures of the magnetic order that is given, and can change much with that order.", "The remaining notes are on the crystal's structure and ground state.", "r²SCAN puts the magnetic metals Cr, Fe and Co too low in energy beside many of their compounds, so one that has been made can seem unstable, most of all where that element is among its competing phases.", "A non-collinear magnetic order, of which none was calculated, may be lower.", "r²SCAN can give a metal moments that are too large, or that the real one lacks, and can choose the wrong order."], "caution": "The crystal's structure or ground state is in some doubt; see the notes after the results.", "structure": {"cell": {"a": 6.256}, "sites": [["Mg", "4a", 0, 0, 0], ["Hf", "4b", 0.5, 0.5, 0.5], ["Co", "4c", 0.25, 0.25, 0.25], ["Rh", "4d", 0.75, 0.75, 0.75]], "relaxed_in": "r²SCAN", "starting_structure": "a calculated one from the Alexandria database"}, "values": {"plasma_frequency_eV": 4.11, "rms_fermi_velocity_1e5_m_per_s": 5.1, "resistivity_times_mean_free_path_1e-16_ohm_m2": 16.4}, "ground_state": {"method": "r²SCAN", "program": "dft", "energy_above_hull_meV_per_atom": 71, "magnetic_order": "antiferromagnetic"}, "notes_on_the_results": {"notes": ["On their own k-mesh, these sums have 0.38 states per eV and atom at the Fermi level.", "The remaining notes are on the crystal's structure and ground state.", "In its magnetic order, a distortion strains the crystal by up to 0.5%, which is averaged out in the structure that is given."]}, "run_times": {"this_property": ["r²SCAN single point with band energies, 5 runs (8 atoms, 1,728 k-points, spin-polarised): from 76 s (bands at 396 k-points) to 1.9 min (bands at 320 k-points) on 16 vCPUs (Intel Xeon), summing to 8.3 min.", "BoltzTraP2, band interpolation and Boltzmann transport, 3 runs (8 atoms, 10 bands): from 8 s (168 irreducible k-points) to 10 s (396 irreducible k-points) on 4 vCPUs (AMD EPYC), summing to 28 s.", "Together these used 2.2 vCPU-hours."]}}